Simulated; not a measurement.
{"formula": "ZnBeSe2", "space_group": "Cm", "property": "band gap under pressure", "method": {"name": "r²SCAN, from cells of slightly less and more volume with the shape and atoms relaxed, at 0 K", "program": "dft", "known_error": "In our tests of r²SCAN on nine mostly stiff crystals without moments, the gap's dE/d ln V was on average 1.0 eV from the measured one and its dE/dP 7 meV per GPa, though a soft crystal's error per GPa can be many times that."}, "notes": ["The remaining notes are on the crystal's structure and ground state.", "The gap in r²SCAN is typically 20 to 30% too narrow, by our tests."], "caution": "Some of these results are doubtful; see the notes after them.", "structure": {"cell": {"a": 12.651, "b": 3.815, "c": 6.663, "beta": 99.62}, "sites": [["Zn", "2a", 0, 0, 0], ["Zn", "2a", 0.244, 0, 0.7361], ["Be", "2a", 0.4933, 0, 0.4861], ["Be", "2a", 0.7489, 0, 0.2486], ["Se", "2a", 0.1955, 0, 0.0757], ["Se", "2a", 0.4391, 0, 0.7872], ["Se", "2a", 0.6731, 0, 0.5305], ["Se", "2a", 0.9292, 0, 0.3205]], "relaxed_in": "r²SCAN", "starting_structure": "a calculated one from the Alexandria database"}, "values": {"gap_slope_with_pressure_meV_per_GPa": null, "gap_slope_with_log_volume_eV": null, "least_direct_gap_slope_with_log_volume_eV": -5.06, "hydrostatic_bulk_modulus_GPa": 71.8}, "ground_state": {"method": "r²SCAN", "program": "dft", "energy_above_hull_meV_per_atom": 19, "band_gap_eV": 3.01, "magnetic_order": "none"}, "notes_on_the_results": {"notes": ["With 2% less and more volume (steps of 0.02 in ln V), and the shape and atoms relaxed, the pressure changes by +1.49 and −1.38 GPa, which is a bulk modulus of 71.8 GPa. Each 1% of volume changes a by 0.33%, b by 0.36% and c by 0.31%, and the angles too.", "The r²SCAN gap changes by +47 meV when squeezed and by −101 meV when stretched. Those make no single slope, as the bottom of the conduction bands moves to another k-point when squeezed. The squeezed side alone gives a dE/d ln V of −2.35 eV and the stretched side −5.04, and neither counts as a result.", "The least direct gap changes by +102 meV when squeezed and by −101 meV when stretched, so its dE/d ln V is −5.06 eV and its dE/dP is 70.5 meV per GPa."]}, "run_times": {"this_property": ["r²SCAN relaxation in a fixed cell, 7 runs (8 atoms, 270 k-points): from 10 s (1 step) to 21 s (4 steps) on 16 vCPUs (AMD EPYC), summing to 1.8 min.", "r²SCAN single point with band energies, 3 runs (8 atoms, 72 k-points, bands at 42 k-points): 13 to 16 s each on 4 vCPUs (AMD EPYC), summing to 42 s.", "Together these used 31 vCPU-minutes."]}}